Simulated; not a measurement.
{"formula": "NiCu4", "space_group": "R-3m", "property": "magnetic ground state among collinear orders", "method": {"name": "r²SCAN", "program": "dft", "known_error": "On metals of V to Ni other than oxides and halides in our tests, it told rightly whether a magnet has a net moment or is an antiferromagnet in 82 of 96, made strong magnets' net moments 14% too large on average, and gave moments to 13 of 22 that have no magnetic order. Its competing phases and elements may have used any of our builds. Put on one zero, their energies agreed within 0.13 meV per atom in nine of ten, but about one magnetic run in fifty ended in another state."}, "notes": ["The moments are spins alone, and a site's is that within a sphere whose radius is about 0.4 of its atom's shortest bond.", "Moments that are too large can reverse the polarisation's sign, as they do in iron.", "In our tests r²SCAN made most magnetic metals' net moments too large, a few by over half. A weak moment can be several times too large, and even a large one may not be real."], "caution": "Some of these results are doubtful; see the notes after them.", "structure": {"cell": {"a": 2.51, "c": 30.779}, "sites": [["Ni", "3a", 0, 0, 0], ["Cu", "6c", 0, 0, 0.2004], ["Cu", "6c", 0, 0, 0.3991]], "relaxed_in": "r²SCAN", "starting_structure": "a calculated one from the Alexandria database"}, "values": {"magnetic_order": "ferromagnetic", "kind_of_order_is_decided_in_this_method": false, "net_moment_μB_per_formula_unit": 0.36, "magnetisation_T": 0.075, "site_moments_μB": {"Ni": 0.42}, "spin_polarisation_at_fermi_level_percent": -18, "list_of_orders": [{"order": "spins opposed in all of the Ni–Ni pairs at 10.40 Å", "energy_meV_per_magnetic_atom": -0.5}, {"order": "parallel spins", "energy_meV_per_magnetic_atom": 0}, {"order": "no moments", "energy_meV_per_magnetic_atom": 11.0}]}, "ground_state": {"method": "r²SCAN", "program": "dft", "energy_above_hull_meV_per_atom": 14}, "notes_on_the_results": {"notes": ["By their coarse meshes of k-points, the list's energies can be several meV off.", "The polarisation is averaged over about 0.1 eV, and is negative since it favours the minority spin.", "The magnetic order is undecided, since the lowest states are too close to rank with confidence. One of them has opposed spins and no net moment, and the values are for another. DFT often gives a metal weak moments that the real one lacks, so this one's may not be real.", "This is the lowest state found from six collinear starts. The list's distances and energies, per Ni, are from rougher runs with fewer k-points, on the structure relaxed from parallel spins. With the two compared states relaxed and with the full k-points, the best other state lies 1.2 meV per Ni higher."]}}